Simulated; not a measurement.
{"formula": "Mn2Pd6B", "space_group": "Fm-3m", "property": "magnetocrystalline anisotropy and orbital moments", "method": {"name": "r²SCAN with spin–orbit coupling, by second variation with a local stand-in for r²SCAN's exchange–correlation kernel in the spins' response", "program": "dft", "known_error": "We haven't tested its orbital moments against measurements."}, "notes": ["Orbital moments are means over a site's atoms, within atomic spheres, in second variation, and positive where parallel to the atom's spin.", "The finest k-mesh has 343 points, with 80 empty bands and a smearing of 0.1 eV.", "The remaining notes are on the crystal's structure and ground state.", "r²SCAN can give a metal moments that are too large, or that the real one lacks, and can choose the wrong order."], "values": {"anisotropy_constant_MJ_per_m3": null, "spin_magnetisation_T": 0.85, "orbital_moments_μB": {"spins along a": {"Mn": 0.005, "Pd": 0.004}}}, "structure": {"cell": {"a": 8.015}, "sites": [["Mn", "8c", 0.25, 0.25, 0.25], ["Pd", "24e", 0.2561, 0, 0], ["B", "4a", 0, 0, 0]], "relaxed_in": "r²SCAN", "starting_structure": "a calculated one from the Alexandria database"}, "ground_state": {"method": "r²SCAN", "program": "dft", "energy_above_hull_meV_per_atom": 0, "magnetic_order": "ferromagnetic"}, "notes_on_the_results": {"notes": ["Spin–orbit coupling is added to the collinear state by second variation. In r²SCAN the spin moments within atomic spheres are Mn 4.35, Pd 0.11 μB.", "The crystal and its order are cubic, so to second order in the coupling no direction is favoured. The fourth-order constant that is left isn't calculated. In a metal it is usually some hundredths of a MJ/m³, but can be much more where an atom has a large orbital moment."]}, "run_times": {"this_property": ["r²SCAN single point with force-theorem magnetic anisotropy (9 atoms, 7×7×7 k-mesh, spin-polarised): 37 s on 4 vCPUs (AMD EPYC)."]}}